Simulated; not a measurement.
{"formula": "CoZn2", "space_group": "Cmcm", "property": "electric field gradients and quadrupole couplings", "method": {"name": "r²SCAN", "program": "dft", "known_error": "In our tests on 74 crystals, none a known magnet or with a U, 83 quadrupole couplings lay typically 10% from the measured ones, but small ones can be far off, and in four salts with nearly degenerate d orbitals Fe's Mössbauer splittings were mostly 1.6 to 3 times too large."}, "notes": ["The gradients are for atoms at rest. Vzz is the tensor's principal value of largest size. A coupling is the size of eQVzz/h, for the isotope's tabulated quadrupole moment Q (Stone, IAEA, INDC(NDS)-0833, 2021). A site's number counts its element's sites in the structure's order.", "The gradients are those of the magnetic state, whose order, uneven filling of the orbitals or slight distortion can give a site a gradient or an asymmetry that the structure's symmetry forbids. Where it makes a site's atoms differ, the largest is given. An NQR line leaves out the hyperfine field of that order, which would split it.", "The remaining notes are on the crystal's structure and ground state.", "r²SCAN puts the magnetic metals Cr, Fe and Co too low in energy beside many of their compounds, so one that has been made can seem unstable, most of all where that element is among its competing phases.", "r²SCAN can give a metal moments that are too large, or that the real one lacks, and can choose the wrong order."], "caution": "Some of these results are doubtful; see the notes after them.", "structure": {"cell": {"a": 2.556, "b": 13.703, "c": 4.25}, "sites": [["Co", "4c", 0, 0.1149, 0.25], ["Zn", "4c", 0, 0.4479, 0.25], ["Zn", "4c", 0, 0.7798, 0.25]], "relaxed_in": "r²SCAN", "starting_structure": "a calculated one from the Open Quantum Materials Database"}, "values": {"sites": {"Co": {"Vzz_1e21_V_per_m2": 4.79, "asymmetry": 0.08, "Vzz_axis": "along a (towards a neighbouring Co)", "isotope": "59Co", "quadrupole_coupling_size_MHz": 48.6, "highest_NQR_line_MHz": 10.4}, "Zn1": {"Vzz_1e21_V_per_m2": -1.88, "asymmetry": 0.93, "isotope": "67Zn", "quadrupole_coupling_size_MHz": 5.56, "highest_NQR_line_MHz": 1.49}, "Zn2": {"Vzz_1e21_V_per_m2": 3.91, "asymmetry": 0.77, "isotope": "67Zn", "quadrupole_coupling_size_MHz": 11.5, "highest_NQR_line_MHz": 3.17}}}, "ground_state": {"method": "r²SCAN", "program": "dft", "energy_above_hull_meV_per_atom": 74, "magnetic_order": "antiferromagnetic"}, "notes_on_the_results": {"notes": ["By Löwdin's projections, Co's d orbitals hold 8.02 electrons, and dxy + dx²−y² − (dxz + dyz)/2 − dz² is +0.33, with z along the axis of Vzz. These counts move charge from anions to cations, so they compare only between sites with like neighbours, and to about 0.03 electron. A positive imbalance makes Vzz more positive, but uneven p orbitals, which aren't counted, often outweigh it.", "At Zn1 and Zn2, a coarser mesh of k-points may change the gradient by up to a quarter, or by 0.04 × 10²¹ V/m² where it is small.", "Where the asymmetry is near 1, Vzz's sign and axis say little.", "The remaining notes are on the crystal's structure and ground state.", "In its magnetic order, a distortion shifts atoms by up to 0.03 Å, which is averaged out in the structure that is given."]}, "run_times": {"this_property": ["r²SCAN single point with electric field gradients, 2 runs (12 atoms, spin-polarised): 38 s (640 k-points) and 44 s (1,250 k-points) on 16 vCPUs (AMD EPYC).", "r²SCAN single point (12 atoms, 640 k-points, spin-polarised): 47 s on 16 vCPUs (AMD EPYC).", "Together these used 34 vCPU-minutes."]}}